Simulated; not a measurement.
{"formula": "Sc3Ni4B4C3", "space_group": "I4/mmm", "property": "optical response and colour of a metal", "method": {"name": "r²SCAN", "program": "dft", "known_error": "In our tests on 21 metals, its reflectance near 633 nm missed the measured one by 4 percentage points in the median, but by 19 to 28 in copper, TiN and AuAl₂, and in an earlier test by 38 in VN."}, "notes": ["The spectrum is that of independent particles, without local fields or spin–orbit coupling. The free electrons' damping isn't calculated, but taken as 0.1 eV. The transitions between bands are smeared by 0.1 eV, and their lifetimes, which would smooth peaks and dips, are left out.", "A reflectance is a flat surface's at normal incidence, and the colour is that of its mirror reflection in daylight. They and ε are means over polarisations. The film is free-standing and has that mean ε, and the sunlight is AM1.5G. The sphere is far smaller than the wavelength, and a value for a range is a mean over photon energy.", "The lowest plasmon is taken as the first energy at which ε₁ rises through zero with an ε₂ under 2, or under 5 if that zero is sharp. The strongest peak of energy loss can lie far higher. Over 8 eV ε₁ often grazes zero, so the plasmon can be many eV wide, and another zero could have counted. Its energy hasn't been tested against measurement."], "values": {"unscreened_plasma_energy_of_free_electrons_eV": 2.77, "least_unscreened_plasma_energy_over_polarisations_eV": 2.35, "polarisation_of_plasmon_and_onset": "across c", "lowest_plasmon_eV": 13.03, "interband_onset_eV": null, "reflectance_percent": {"450 nm": 45, "550 nm": 51, "633 nm": 50, "650 nm": 51}, "permittivity_at_633_nm": {"ε1": 3.9, "ε2": 19}, "interband_ε2": {"0.5 eV": 35, "0.75 eV": 52, "1 eV": 29, "1.25 eV": 23, "1.5 eV": 19, "2 eV": 19, "3 eV": 12, "5 eV": 7.8}, "colour_CIELAB": {"L*": 76, "a*": -1, "b*": 4, "C*": 4}, "sunlight_absorbed_by_an_opaque_piece_percent": 47, "daylight_through_a_10_nm_film_percent": 24, "width_of_hyperbolic_range_eV": 0.0, "absorption_of_a_small_sphere_in_water_um2_per_um3": {"400 to 700 nm": 16, "700 to 1350 nm": 5.8}, "mean_interband_ε2_from_800_to_2500_nm": 33}, "structure": {"cell": {"a": 3.364, "c": 25.582}, "sites": [["Sc", "2a", 0, 0, 0], ["Sc", "4e", 0, 0, 0.2946], ["Ni", "8g", 0, 0.5, 0.1028], ["B", "4e", 0, 0, 0.1498], ["B", "4e", 0, 0, 0.442], ["C", "2b", 0, 0, 0.5], ["C", "4e", 0, 0, 0.2076]], "relaxed_in": "r²SCAN", "starting_structure": "a calculated one, made by putting other elements into a structure from the Materials Project or the Crystallography Open Database and relaxing it with the learned potential PET-OMat"}, "ground_state": {"method": "r²SCAN", "program": "dft", "energy_above_hull_meV_per_atom": 0, "magnetic_order": "none"}, "notes_on_the_results": {"notes": ["The free electrons' plasma energy is 2.77 eV (3.0 across c and 2.4 along c). The plasmon is given for light polarised across c, where the crystal conducts best. That polarisation's ε₁ first rises through zero at 0.37 eV, but with an ε₂ of 34 that is too damped to count as a plasmon. The lowest zero that is sharp, or has little loss, is the plasmon at 13.03 eV.", "Up to 8 eV, the mean ε₂ of the transitions between bands has a local peak of 60 at 0.7 eV. For light polarised across c, the ε₂ of the transitions between bands is already over 1 at 0.3 eV, the lowest energy that is looked at, so no onset is given. A clear window, in which it stays under 1 just above the plasmon, is looked for only where the plasmon lies under 5 eV.", "At 633 nm, depending on the polarisation, it reflects 49% across c and 54% along c, a contrast of 5 points.", "The absorption of a small sphere of it in water has no strong, clear peak between 0.5 and 5 eV, but rises to 61 μm² per μm³ by 5 eV. The sphere's plasmon needs ε₁ near −3.5 and a small ε₂.", "From 2.35 eV to 4.90 eV, ε₁ is negative for one polarisation and positive for another, and that is the widest of several such stretches. But to count as hyperbolic it has to be larger in size than ε₂ in both, and no such range is 0.05 eV wide. Within that stretch it comes nearest at 3.00 eV, where ε is 3.5 + 10i across c and −6.7 + 14i along c."]}, "run_times": {"this_property": ["r²SCAN single point with independent-particle optics (14 atoms, 400 k-points, 100-point k-mesh for the optics, 151 bands, k·p interpolation between the k-points): 83 s on 4 vCPUs (AMD EPYC)."]}}